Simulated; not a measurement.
{"formula": "PbIn2ThTe4", "space_group": "P2/m", "property": "band gap", "method": {"name": "HSE06, without phonons or spin–orbit coupling, but for the values that name the coupling", "program": "dft", "known_error": "In our tests on 56 compounds of Tl, Pb or Bi, HSE06 without spin–orbit coupling missed the measured gap by 0.5 eV on average, and was usually too wide."}, "notes": ["The change that spin–orbit coupling makes to the gap is from HSE06 made self-consistent with it.", "In our tests on 16 gaps under 4 eV, HSE06 with the coupling was 0.2 eV narrower than measured on average, and it can be 1 eV narrower in an ionic crystal.", "Coordinates of k are in the reciprocal axes of the conventional cell.", "The remaining notes are on the crystal's structure and ground state.", "The ground state's two gaps alone don't show whether spin–orbit coupling has inverted the bands."], "caution": "Some of these results are doubtful; see the notes after them.", "structure": {"cell": {"a": 7.878, "b": 4.546, "c": 8.297, "beta": 108.07}, "sites": [["Pb", "1a", 0, 0, 0], ["In", "1f", 0, 0.5, 0.5], ["In", "1g", 0.5, 0, 0.5], ["Th", "1e", 0.5, 0.5, 0], ["Te", "2m", 0.2674, 0, 0.7694], ["Te", "2n", 0.2582, 0.5, 0.234]], "relaxed_in": "r²SCAN+rVV10", "starting_structure": "a calculated one from the Alexandria database"}, "values": {"band_gap_eV": 0.63, "gap_type": "indirect", "valence_top_at": "zone-boundary point k = (0.5, 0, −0.5)", "conduction_bottom_at": "Γ", "least_direct_gap_eV": 0.66, "least_direct_gap_at": "zone-boundary point k = (0.5, 0, −0.5)", "band_gap_with_spin_orbit_eV": 0.43, "least_direct_gap_with_spin_orbit_eV": 0.63}, "ground_state": {"method": "r²SCAN+rVV10", "program": "dft", "energy_above_hull_meV_per_atom": 50, "band_gap_eV": 0.5, "band_gap_with_spin_orbit_eV": 0.27, "magnetic_order": "none"}, "notes_on_the_results": {"notes": ["In so narrow a gap the coupling may have inverted the bands, which this calculation doesn't check."]}, "run_times": {"this_property": ["HSE06 single point with band energies, 3 runs (8 atoms): from 19 s (18 k-points, bands at 7 k-points) to 41 s (54 k-points, bands at 6 k-points) on 16 vCPUs (Intel Xeon), summing to 96 s.", "HSE06+SOC single point with band energies, 2 runs (8 atoms, 45 k-points): 4.3 min (bands at 2 k-points) and 4.9 min (bands at 7 k-points) on 32 vCPUs (Intel Xeon).", "Together these used 5.3 vCPU-hours."]}}